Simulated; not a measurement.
{"formula": "Hf4IrCu", "space_group": "Cmmm", "property": "plasma frequency and Fermi velocity", "method": {"name": "r²SCAN", "program": "The DFT code and BoltzTraP2 26.3.1", "known_error": "In our tests on 28 metals, its plasma frequencies missed the measured ones by 13% in the median and were mostly too high, most of all in the magnets Fe and FeSn, at 1.7 and 2.6 times the measured."}, "notes": ["BoltzTraP2 interpolated the bands from 2071 irreducible k-points. The sums over the Fermi surface are at 300 K, without spin–orbit coupling. The plasma frequency is Drude's, unscreened. All electrons are taken to have one mean free path λ, which isn't calculated. Correlations that make electrons heavier are left out."], "values": {"plasma_frequency_eV": 3.29, "rms_fermi_velocity_1e5_m_per_s": 4.17, "resistivity_times_mean_free_path_1e-16_ohm_m2": 20.2, "lowest_plasma_frequency_eV": 3.17, "highest_plasma_frequency_eV": 3.44, "resistivity_times_mean_free_path_along_best_axis_1e-16_ohm_m2": 18.3, "resistivity_times_mean_free_path_along_worst_axis_1e-16_ohm_m2": 22.7}, "structure": {"cell": {"a": 4.573, "b": 10.674, "c": 4.567}, "sites": [["Hf", "4i", 0, 0.3456, 0], ["Hf", "4j", 0, 0.1552, 0.5], ["Ir", "2a", 0, 0, 0], ["Cu", "2c", 0.5, 0, 0.5]], "relaxed_in": "r²SCAN", "starting_structure": "a calculated one from the Alexandria database"}, "ground_state": {"method": "r²SCAN", "program": "dft", "energy_above_hull_meV_per_atom": 28, "magnetic_order": "none"}, "notes_on_the_results": {"notes": ["The plasma frequency is 3.44 eV along b, 3.26 along a and 3.17 along c, with a root mean square of 3.29. On their own k-mesh, these sums have 0.44 states per eV and atom at the Fermi level.", "The resistivity times λ is 18.3 × 10⁻¹⁶ Ω m² along b, 20.2 along a and 22.7 along c, with a harmonic mean of 20.2."]}, "run_times": {"this_property": ["r²SCAN single point with band energies (6 atoms, 420 k-points, bands at 117 k-points): 24 s on 4 vCPUs (AMD EPYC).", "r²SCAN single point with band energies, 7 runs (6 atoms, 420 k-points): from 13 s (bands at 323 k-points) to 16 s (bands at 1,036 k-points) on 16 vCPUs (AMD EPYC), summing to 1.7 min.", "BoltzTraP2, band interpolation and Boltzmann transport, 4 runs (6 atoms, 5 bands): from 4 s (117 irreducible k-points) to 19 s (2,071 irreducible k-points) on 4 vCPUs (Intel Xeon), summing to 33 s.", "Together these used 31 vCPU-minutes."]}}